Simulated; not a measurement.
{"formula": "Pr4O4(AsO4)Br", "space_group": "P4_2/m", "property": "band gap", "method": {"name": "HSE06, without phonons or spin–orbit coupling", "program": "our DFT code", "known_error": "In our tests on crystals other than halides to which it gave 4 to 6 eV, HSE06 missed 14 measured band gaps by 0.4 eV on average, nearly always too narrow, and 28 edges of absorption by as much, either way."}, "notes": ["Real 4f levels can lie within the gap, and absorb light below it.", "The remaining notes are on the crystal's structure and ground state.", "Pr is calculated as trivalent, with its 4f electrons held in the core, so their moment and levels are left out. Its PAW file is pslibrary's, regenerated with an added f projector that was set by agreement with VASP.", "Pr's filled 4f level can really lie above the anions' bands, and narrow the gap greatly. Pr₂O₃'s measured optical gap is 3.9 eV (quoted by Boust et al., arXiv:2110.00400), while in our test HSE06 gave 5.3 with Pr's 4f shell frozen."], "values": {"band_gap_eV": 5.56, "gap_type": "indirect", "valence_top_at": "A", "conduction_bottom_at": "Γ", "least_direct_gap_eV": 5.61, "least_direct_gap_at": "Γ"}, "structure": {"cell": {"a": 8.402, "c": 13.361}, "sites": [["Pr", "8k", 0.013, 0.2438, 0.1669], ["Pr", "8k", 0.2437, 0.5166, 0.3316], ["As", "4j", 0.2526, 0.9558, 0], ["O", "2e", 0, 0, 0.25], ["O", "2f", 0.5, 0.5, 0.25], ["O", "4i", 0, 0.5, 0.238], ["O", "4j", 0.0882, 0.8368, 0], ["O", "4j", 0.4163, 0.8361, 0], ["O", "8k", 0.0682, 0.7476, 0.396], ["O", "8k", 0.2488, 0.2555, 0.2694], ["Br", "4j", 0.2524, 0.4412, 0]], "relaxed_in": "r²SCAN", "starting_structure": "a calculated one from the Materials Project"}, "ground_state": {"method": "r²SCAN", "program": "our DFT code", "energy_above_hull_meV_per_atom": 0, "band_gap_eV": 4.68, "magnetic_order_without_4f_moments": "none"}, "run_times": {"this_property": ["Our DFT code, HSE06 single point with band energies (56 atoms, 8 k-points, bands at 3 k-points): 7.3 min on 32 vCPUs (Intel Xeon)."]}}